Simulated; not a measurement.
{"formula": "Ta2PdPt9", "space_group": "P4/mmm", "property": "orbital make-up of the electronic states", "method": {"name": "r²SCAN, with Löwdin's projections of the states", "program": "our DFT code", "known_error": "In our tests on 61 crystals, our DFT code and VASP agreed within 0.05 eV on a centre and 1 point on a share nine times in ten, but another choice of orbitals often changes a share by 10 to 60% of itself, and typically moves a centre by 0.1 eV, or by 0.3 for an early metal's d and 0.7 for a metal's p."}, "notes": ["Our DFT code projects the states on free atoms' orbitals, made orthogonal by Löwdin's method, and our own script averages over energy, so counts and shares are approximate.", "A shell's centre is the mean energy of the middle 80% of its filled states, over all its element's atoms, and its marks are the means around their 10% and 90% points. Its count includes its share of the bonds, so a formally empty shell has one too.", "Energies are from the Fermi level, and states are counted down to −12 eV, or −17 for Ta 5d. A shell may have gaps between its marks, so its centre is a mean and needn't be a level. Weight in a distant band can pull a mark far out, and the centre too.", "Densities of states are of both spins, and are converged to about 5%, except beside narrow peaks and in dips. Those at the Fermi level are averaged over about 0.1 eV, so beside a steep edge they take in its tail.", "The rest of the states lies in shells that aren't named, such as most elements' outer s, or in no orbital, as between the atoms. Most metals' empty p shells aren't projected on, so their neighbours' counts and shares take in part of that weight.", "These states are calculated without spin–orbit coupling, which would split Pt 5d and Ta 5d."], "structure": {"cell": {"a": 3.963, "c": 11.839}, "sites": [["Ta", "2g", 0, 0, 0.3243], ["Pd", "1a", 0, 0, 0], ["Pt", "1c", 0.5, 0.5, 0], ["Pt", "2e", 0, 0.5, 0.5], ["Pt", "2h", 0.5, 0.5, 0.3366], ["Pt", "4i", 0, 0.5, 0.1724]], "relaxed_in": "r²SCAN", "starting_structure": "a calculated one from the Alexandria database"}, "values": {"filled_shells": {"Ta 5d": {"electrons_per_atom": 3.8, "centre_eV": -4.2, "lower_mark_eV": -6.9, "upper_mark_eV": -1.2}, "Pd 4d": {"electrons_per_atom": 9.3, "centre_eV": -2.38, "lower_mark_eV": -5.1, "upper_mark_eV": -0.6}, "Pt 5d": {"electrons_per_atom": 8.9, "centre_eV": -3.84, "lower_mark_eV": -6.4, "upper_mark_eV": -1.1}}, "states_at_the_fermi_level_per_eV_per_atom": 0.58, "mean_states_per_eV_per_atom_in_ranges_from_the_fermi_level": {"−1.5 to 0 eV": 0.89, "−0.3 to 0 eV": 0.66, "0 to 0.3 eV": 0.33, "0 to 1.5 eV": 0.68}, "shares_at_the_fermi_level_percent": {"Pt 5d": 67, "Pd 4d": 13, "Ta 5d": 9, "the rest": 12}, "states_at_the_fermi_level_per_eV_per_atom_of_its_element": {"Ta 5d": 0.32, "Pd 4d": 0.87, "Pt 5d": 0.51}}, "ground_state": {"method": "r²SCAN", "program": "our DFT code", "energy_above_hull_meV_per_atom": 6, "magnetic_order": "none"}, "notes_on_the_results": {"notes": ["Within 1.5 eV of the Fermi level the density of states, per eV and atom and averaged over about 0.1 eV, is highest (1.23) at +1.40 eV. Within 1.5 eV of the Fermi level it is lowest (0.19) at +0.30 eV."]}, "run_times": {"this_property": ["Our DFT code, r²SCAN single point with density of states (12 atoms, 243 k-points, 1,734-point k-mesh for the density of states): 23 s on 16 vCPUs (AMD EPYC)."]}}